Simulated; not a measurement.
{"material": "amorphous Ti₇₁Nb₂₄La₅ oxide", "family": "optical oxide films and glasses", "design": {"base": "Ti", "second": "Nb", "second_percent": 24, "third": "La", "third_percent": 5, "fourth": null, "fourth_percent": 0}, "nominal_atomic_percent": {"La": 1.62, "Nb": 7.75, "O": 67.69, "Ti": 22.94}, "method": "One cell of this glass, which learned potentials quenched from the melt and DFT then relaxed. One cell's values scatter about the glass's. Springs kept the hot anions from pairing. So fast a quench leaves more disorder than a real glass has, and the composition may really crystallise or unmix. VASP then calculated the cells in r²SCAN+rVV10 at one k-point, without spin. A cell counts as relaxed if no force is over 0.15 eV/Å. A learned potential proposes how the ions follow a strain or a field, and directions in which it slides are pinned. That can leave one cell's modulus a fifth too high. The moduli are Voigt's averages, an upper bound. Neighbours are counted within 1.32 times the cation's usual distance to its three nearest anions, and their means are over the cations. The mean bond length averages each kind of bond's median. The formation energy is from the elements' crystals and molecules, whose runs had their own cutoff and k-meshes, with no correction. The electrons' responses are plain r²SCAN's. The spectrum is of independent electrons on a finer mesh, with the empty bands raised by HSE06's shift. Tauc's line is fitted where α is 30,000 to 200,000 per cm, and no gap is given where it ends well below the cells' lowest transitions. The index is at 633 nm, from ε∞ in a finite field, with that spectrum's dispersion.", "check_against_measurements": {"summary": "Against measurements on dense films and bulk glasses of oxides and oxynitrides, this method's mean error, and its root-mean-square error in a change, were: density 1% low and 5% (45 cases); Young's modulus 18% low and 21% (29 cases); index 1% high and 3% (34 cases); dielectric constant κ 3% low and 37% (76 cases); Tauc gap 13% low and 23% (31 cases, and 1 with no value). Over amorphous materials of all sorts, they were 1% high and 2% for 50 bond lengths, and 1% high and 13% for 53 coordination numbers. No formation energy or thermal conductivity was compared.", "properties": {"density": {"bar": "met", "least_change_taken_as_resolved": "12%"}, "Young's modulus": {"bar": "missed, with an error in a change of 21% (23% among films), against a bar of 11% and 64% for predicting no change", "least_change_taken_as_resolved": "26%"}, "refractive index": {"bar": "missed, with an error in a change of 4.1% among films, against a bar of 3.5% and 19% for predicting no change", "least_change_taken_as_resolved": "7%"}, "dielectric constant κ": {"bar": "missed, with an error in a change of 37% (45% among films), against a bar of 15% and 90% for predicting no change", "least_change_taken_as_resolved": "57%"}, "Tauc gap": {"bar": "missed, with an error in a change of 23%, against a bar of 9% and 39% for predicting no change", "least_change_taken_as_resolved": "26%"}, "mean bond length": {"bar": "missed, with an error in a change of 2.7% among films, against a bar of 2% and 22% for predicting no change", "least_change_taken_as_resolved": "4%"}, "mean coordination number": {"bar": "missed, with an error in a change of 13% (15% among films), against a bar of 10% and 69% for predicting no change", "least_change_taken_as_resolved": "17%"}}}, "atoms_in_the_cell": {"La": 2, "Nb": 8, "O": 69, "Ti": 23}, "density_g_per_cm3": 4.331, "youngs_modulus_gpa": 121.155, "mean_coordination": 5.788, "mean_bond_length_angstrom": 2.012, "formation_energy_ev_per_atom": -3.208, "static_dielectric_constant": 26.897, "refractive_index": 2.344, "tauc_gap_ev": 4.1, "bulk_modulus_gpa": 90.194, "shear_modulus_gpa": 47.47, "electronic_dielectric_constant": 5.186, "hse06_gap_between_levels_at_gamma_ev": 4.188, "failures": [], "structure_from_the_learned_potential": {"cubic_cell_side_angstrom": 10.705, "positions_angstrom": {"La": [[3.367, 2.019, 6.845], [1.495, 4.48, 4.612]], "Nb": [[3.612, 6.081, 1.928], [9.429, 5.763, 7.125], [1.881, 8.544, 5.765], [10.318, 8.571, 10.623], [9.279, 5.734, 1.813], [5.828, 6.385, 6.975], [0.403, 1.648, 10.227], [7.913, 1.891, 9.979]], "O": [[0.572, 5.428, 8.1], [6.19, 7.331, 9.259], [9.819, 5.337, 5.132], [0.732, 2.6, 1.504], [7.447, 6.088, 0.978], [2.863, 4.307, 6.845], [9.694, 2.677, 9.235], [1.706, 8.425, 7.692], [7.628, 10.586, 10.551], [1.861, 10.665, 3.837], [9.554, 1.315, 0.601], [10.106, 7.363, 6.412], [5.969, 5.037, 8.372], [9.811, 0.822, 5.893], [8.641, 5.721, 8.905], [9.337, 7.736, 1.211], [4.324, 3.179, 10.655], [0.422, 10.258, 9.773], [5.391, 6.435, 2.9], [1.417, 3.438, 9.868], [6.342, 1.694, 9.022], [10.263, 5.131, 0.395], [4.711, 6.149, 0.375], [3.656, 8.676, 10.26], [3.489, 2.36, 2.152], [7.873, 2.015, 4.391], [5.737, 3.953, 2.249], [8.878, 8.549, 9.321], [0.557, 9.484, 1.458], [0.739, 7.257, 10.198], [5.057, 0.477, 0.361], [4.043, 7.001, 7.685], [3.451, 4.984, 3.464], [3.233, 10.242, 1.935], [7.462, 3.718, 10.305], [1.915, 6.559, 5.815], [10.664, 6.222, 3.024], [5.493, 1.034, 2.864], [0.811, 2.619, 6.284], [7.167, 4.558, 4.532], [7.983, 10.473, 2.722], [0.754, 8.371, 4.215], [2.743, 5.904, 9.388], [2.291, 4.952, 1.052], [5.755, 1.856, 6.612], [2.671, 7.59, 2.244], [6.92, 10.611, 5.496], [2.265, 1.237, 0.044], [1.6, 10.533, 6.311], [4.863, 3.004, 4.615], [8.941, 3.934, 2.558], [0.856, 1.361, 8.303], [9.001, 8.957, 4.703], [2.423, 2.138, 4.558], [6.536, 8.699, 0.88], [8.211, 6.876, 3.371], [5.993, 8.92, 3.341], [9.049, 3.643, 6.682], [3.21, 0.07, 8.647], [7.703, 6.244, 6.588], [5.023, 5.564, 5.602], [8.531, 0.929, 8.084], [10.182, 0.666, 3.399], [3.543, 8.668, 5.077], [4.415, 0.363, 4.978], [7.106, 1.799, 1.139], [5.974, 8.157, 6.169], [10.53, 2.902, 4.062], [6.314, 9.793, 8.309]], "Ti": [[2.696, 3.113, 0.616], [6.787, 7.429, 2.303], [7.167, 8.957, 9.699], [6.058, 1.612, 4.761], [5.364, 2.481, 1.378], [8.684, 3.732, 4.695], [3.534, 10.494, 0.008], [9.923, 2.24, 2.331], [6.829, 0.622, 7.55], [0.683, 1.234, 4.841], [1.055, 5.307, 9.948], [5.42, 9.314, 4.973], [7.1, 5.411, 9.796], [4.274, 7.158, 9.6], [8.663, 10.651, 4.443], [2.452, 5.889, 7.473], [6.679, 10.56, 1.563], [3.447, 0.952, 3.41], [10.034, 2.124, 7.298], [9.793, 7.274, 4.474], [1.77, 9.215, 2.63], [1.585, 10.229, 8.21], [5.382, 4.635, 3.963]]}}, "structure_relaxed_by_dft": {"cubic_cell_side_angstrom": 10.734, "positions_angstrom": {"La": [[3.333, 1.982, 6.839], [1.502, 4.472, 4.646]], "Nb": [[3.608, 6.103, 1.937], [9.465, 5.698, 7.162], [1.902, 8.56, 5.78], [10.333, 8.607, 10.644], [9.29, 5.75, 1.818], [5.878, 6.406, 6.986], [0.416, 1.643, 10.251], [7.947, 1.929, 9.992]], "O": [[0.568, 5.421, 8.128], [6.208, 7.38, 9.308], [9.844, 5.312, 5.134], [0.74, 2.563, 1.495], [7.457, 6.119, 1.001], [2.878, 4.299, 6.877], [9.741, 2.677, 9.26], [1.681, 8.463, 7.703], [7.647, 10.651, 10.577], [1.874, 10.677, 3.852], [9.584, 1.319, 0.594], [10.088, 7.318, 6.418], [5.96, 5.091, 8.45], [9.866, 0.809, 5.902], [8.656, 5.759, 8.928], [9.377, 7.722, 1.188], [4.339, 3.238, 10.687], [0.465, 10.308, 9.817], [5.394, 6.443, 2.911], [1.413, 3.451, 9.907], [6.363, 1.731, 9.051], [10.293, 5.161, 0.406], [4.71, 6.19, 0.396], [3.661, 8.701, 10.279], [3.492, 2.358, 2.136], [7.901, 2.015, 4.447], [5.733, 3.976, 2.246], [8.887, 8.624, 9.349], [0.526, 9.506, 1.47], [0.707, 7.286, 10.189], [5.068, 0.477, 0.358], [4.062, 6.993, 7.712], [3.455, 4.994, 3.472], [3.215, 10.288, 1.915], [7.505, 3.747, 10.333], [1.917, 6.568, 5.864], [10.668, 6.238, 3.04], [5.508, 1.051, 2.854], [0.84, 2.608, 6.278], [7.197, 4.572, 4.481], [7.959, 10.527, 2.768], [0.775, 8.381, 4.24], [2.741, 5.938, 9.428], [2.283, 4.972, 1.059], [5.74, 1.838, 6.618], [2.665, 7.62, 2.248], [6.947, 10.64, 5.519], [2.304, 1.27, 0.009], [1.627, 10.563, 6.323], [4.889, 3.008, 4.618], [8.98, 3.927, 2.563], [0.859, 1.367, 8.314], [9.067, 8.992, 4.706], [2.435, 2.129, 4.541], [6.568, 8.764, 0.918], [8.22, 6.917, 3.388], [6.009, 8.903, 3.425], [9.104, 3.632, 6.702], [3.217, 0.06, 8.654], [7.712, 6.127, 6.592], [5.056, 5.585, 5.611], [8.544, 0.963, 8.086], [10.21, 0.651, 3.396], [3.583, 8.683, 5.136], [4.443, 0.352, 4.954], [7.122, 1.835, 1.132], [6.031, 8.183, 6.258], [10.563, 2.887, 4.057], [6.306, 9.86, 8.366]], "Ti": [[2.703, 3.132, 0.617], [6.789, 7.456, 2.327], [7.171, 9.006, 9.743], [6.074, 1.615, 4.764], [5.375, 2.513, 1.363], [8.722, 3.749, 4.655], [3.538, 10.531, 10.727], [9.948, 2.218, 2.321], [6.826, 0.648, 7.585], [0.69, 1.229, 4.829], [1.06, 5.327, 9.986], [5.453, 9.334, 5.035], [7.119, 5.45, 9.838], [4.288, 7.18, 9.625], [8.686, 10.687, 4.47], [2.482, 5.884, 7.501], [6.697, 10.637, 1.549], [3.464, 0.941, 3.391], [10.08, 2.113, 7.308], [9.809, 7.288, 4.489], [1.76, 9.242, 2.625], [1.589, 10.253, 8.216], [5.391, 4.652, 3.979]]}}, "run_times": ["melt and quench on the learned potential PET-MAD-S 1.6 (with VASP's single points, to correct its pressure), 6 runs (96 to 102 atoms): 8,143 to 9,963 s each on 4 vCPUs (AMD EPYC).", "r²SCAN+rVV10 relaxation in VASP, 6 runs (96 to 102 atoms): 655 to 7,652 s each on 16 vCPUs (AMD EPYC, Intel Xeon).", "r²SCAN response to a field in VASP, 4 runs (96 to 102 atoms): 3,456 to 4,618 s each on 16 vCPUs (AMD EPYC).", "r²SCAN+rVV10 force constants in VASP, 4 runs (96 to 102 atoms): 1,210 to 2,502 s each on 16 vCPUs (AMD EPYC).", "r²SCAN+rVV10 elastic constants in VASP, 6 runs (96 to 102 atoms): 1,123 to 3,845 s each on 16 vCPUs (AMD EPYC, Intel Xeon).", "HSE06 levels in VASP, 4 runs (96 to 102 atoms): 413 to 664 s each on 16 vCPUs (AMD EPYC).", "r²SCAN optical spectrum in VASP, 4 runs (96 to 102 atoms): 892 to 1,567 s each on 16 vCPUs (AMD EPYC)."]}